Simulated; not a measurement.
{"formula": "Rb4KNp3O12", "space_group": "I4/mmm", "property": "relaxed structure and formation energy", "method": {"name": "r²SCAN+U (U = 1 eV on Np)", "program": "dft", "known_error": "On 18 oxides and halides of Np and Pu in our tests, each left out of the fit of its elements' energies, it missed measured formation enthalpies by 0.04 eV per atom on average, but, partly against estimated enthalpies, it put some halides 0.05 to 0.27 too low."}, "notes": ["A learned potential took the relaxation's first steps, and DFT finished it. No distortion of lower symmetry was looked for, except any that an order of spins or orbitals brings, so the crystal may be unstable against one.", "The values with spin–orbit coupling rest on a further run, with no atom moved and the spins started along c. All the others leave it out.", "The hull is built from a list of measured and predicted phases of these elements, in the same method. Most of those were relaxed by a learned potential and then loosely by DFT, which in a few left the potential's cell as it was.", "The energies of the metals with a U, and of O₂, F₂ and Cl₂, each have a shift that is fitted to measured formation enthalpies.", "A label such as Np1 counts that element's sites, in the structure's order.", "The formation energy is relative to bcc Rb, bcc K, Np's fitted energy and O₂'s fitted energy.", "The moments on neptunium are the spins alone, without the orbital moment, which opposes the spin and is usually as large or larger. The real moments on neptunium, and their order, may be quite different, or they may vanish.", "Neptunium has no stable isotope, so this crystal is radioactive.", "The formation energy isn't corrected for spin–orbit coupling.", "In our tests on NpO₂ and PuO₂, the gap in r²SCAN+U was 0.9 to 1.4 eV too narrow (against the measured gaps in McCleskey et al., J. Appl. Phys. 113, 013515, 2013).", "With spin–orbit coupling a gap in r²SCAN+U is usually too narrow, so it needn't be nearer the real one than the gap without.", "r²SCAN+U can choose the wrong magnetic order, or give one to a crystal that really has none.", "With a U, an order of the f orbitals can distort a crystal far more than it really does."], "caution": "Some of these results are doubtful; see the notes after them.", "structure": {"cell": {"a": 8.781, "c": 8.761}, "sites": [["Rb", "8f", 0.25, 0.25, 0.25], ["K", "2a", 0, 0, 0], ["Np", "2b", 0, 0, 0.5], ["Np", "4c", 0, 0.5, 0], ["O", "4d", 0, 0.5, 0.25], ["O", "4e", 0, 0, 0.2894], ["O", "8i", 0.2902, 0, 0], ["O", "8j", 0.2581, 0.5, 0]], "relaxed_in": "r²SCAN+U (U = 1 eV on Np)", "before_relaxation": {"source": "a calculated one from the Alexandria database", "space_group": "Im-3m", "cell": {"a": 8.855}, "sites": [["Rb", "8c", 0.25, 0.25, 0.25], ["K", "2a", 0, 0, 0], ["Np", "6b", 0, 0.5, 0.5], ["O", "12d", 0.25, 0, 0.5], ["O", "12e", 0.2891, 0, 0]]}}, "values": {"formation_energy_eV_per_atom": -2.641, "energy_above_hull_meV_per_atom": 0, "band_gap_eV": 1.52, "gap_is_direct": false, "least_direct_gap_eV": 1.53, "density_g_per_cm3": 6.31, "volume_Å3_per_atom": 16.89, "magnetic_order": "antiferromagnetic", "kind_of_order_is_decided_in_this_method": true, "net_moment_μB_per_formula_unit": 0.0, "band_gap_with_spin_orbit_eV": 1.01, "dimensions_of_bonding": 3, "is_polar": false, "nearest_neighbours_Å": {"Np–O": 1.84, "K–O": 2.54, "Rb–O": 3.1}, "neighbours": {"Rb": "12 O (6 at 3.10 and 6 at 3.12 Å) [RbO₁₂ cuboctahedron]", "K": "6 O (2 at 2.54 and 4 at 2.55 Å) [KO₆ octahedron]", "Np1": "6 O (2 at 1.84 and 4 at 2.12 Å, the nearest two 180° apart) [NpO₆ octahedron, uneven bonds]", "Np2": "6 O (2 at 1.84, 2 at 2.19 and 2 at 2.27 Å, the nearest two 180° apart) [NpO₆ octahedron, uneven bonds]", "O1 and O4": "2 Np at 2.12 to 2.27 Å (180° apart) and 4 Rb at 3.10 Å", "O2 and O3": "1 Np at 1.84 Å, 1 K at 2.54 to 2.55 Å and 4 Rb at 3.12 Å"}, "shortest_distances_of_other_pairs_Å": {"Rb–K": 3.8, "Rb–Np": 3.8}, "lowest_mixture_of_other_formulas": [{"formula": "Rb2NpO4", "space_group": "I4/mmm", "share_of_atoms": 0.7, "formation_energy_eV_per_atom": -2.655, "structure_is_from": "the Materials Project"}, {"formula": "K2Np2O7", "space_group": "Imma", "share_of_atoms": 0.275, "formation_energy_eV_per_atom": -2.816, "structure_is_from": "Alexandria"}, {"formula": "O2", "share_of_atoms": 0.025}], "energy_above_that_mixture_meV_per_atom": -7}, "notes_on_the_results": {"notes": ["The crystal's relaxation began in space group Im-3m with 20 atoms in the primitive cell, and didn't keep that symmetry.", "Through its 6 O, each Np shares corners with 4 Np (Np–O–Np 180°). That count leaves out Rb and K.", "No other structure of this formula was found to lie lower.", "Occupations of the f shells' natural orbitals, out of 1 for each spin, with U = 1 eV on Np: Np2, majority 1.00, 0.56, 0.29, 0.25, 0.16 × 2, 0.08 and minority 0.50, 0.22, 0.20, 0.13 × 2, 0.08, 0.00; Np1, 0.55, 0.32, 0.30, 0.23 × 2, 0.18, 0.00 in both spins. These 5f orbitals are found without spin–orbit coupling, which would mix them, so the real states are combinations of them.", "The electrons with a U may settle in several states, and this is the lowest that a search found in this cell. The orbitals with a U have less symmetry than the starting structure, and the atoms were free to follow.", "The band gap is indirect, from the zone-boundary point k = (0.5, 0, 0.5) to the zone-boundary point k = (1, 0, 0). The least direct gap lies at the zone-boundary point k = (0.5, 0, 0.5). Here k is in the reciprocal axes of the conventional cell."]}, "run_times": {"relaxation_and_ground_state": ["The learned potential PET-OMat, first guess at the structure, which DFT may not use (20 atoms): 8 s on 4 vCPUs (AMD EPYC).", "r²SCAN+U single point, 16 runs: from 25 s (20 atoms, 3×3×3 k-mesh, light settings) to 3.2 min (40 atoms, 16 k-points, spin-polarised, light settings) on 4 vCPUs (Intel Xeon), summing to 20 min.", "r²SCAN+U single point, 6 runs (spin-polarised): from 30 s (20 atoms, 3×3×3 k-mesh) to 84 s (40 atoms, 16 k-points, light settings) on 16 vCPUs (Intel Xeon), summing to 5.3 min.", "r²SCAN+U search for the lowest filling of the orbitals, 3 runs (20 atoms, 2×2×2 k-mesh, spin-polarised, light settings): 42 s to 3.6 min each on 4 vCPUs (Intel Xeon), summing to 7.5 min.", "r²SCAN+U relaxation, 2 runs (20 atoms, 4×4×4 k-mesh, spin-polarised, 7 steps): 2.0 to 3.1 min each on 16 vCPUs (Intel Xeon).", "r²SCAN+U single point with band energies, 3 runs (20 atoms, spin-polarised): from 25 s (3×3×3 k-mesh, bands at 12 k-points) to 96 s (5×5×5 k-mesh, bands at 39 k-points) on 16 vCPUs (Intel Xeon), summing to 3.4 min.", "r²SCAN+U+SOC single point with band energies, 2 runs (20 atoms, 3×3×3 k-mesh): 3.5 min (bands at 12 k-points) and 10 min (with a search for the band edges over many further k-points) on 16 vCPUs (Intel Xeon).", "Together these used 9.1 vCPU-hours."]}}